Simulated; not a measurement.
{"material": "amorphous C₆₇Si₂₂H₁₁ at 2.117 g/cm³", "nominal_atomic_percent": {"C": 67.0, "H": 11.0, "Si": 22.0}, "how_its_cells_were_made": "Learned potentials (NEPs) cooled 6 melts of about 109 atoms (starting temperature 3700 to 4000 K) at 34 to 130 K/ps, at the stated density. Of several coolings of each, the amorphous one of lowest energy was annealed by the learned potential PET-MAD. The amorphous ones were 5 from NEP89. VASP, in r²SCAN+rVV10 without spin, then relaxed each glass's atoms at 0 K. Springs hindered gas molecules from forming while it was hot. The density is an input. So fast a quench leaves far more dangling bonds than a real film has, and the composition may really crystallise or unmix.", "remarks": ["Some of these results are doubtful; see the notes after them."], "cell": "Number 3 of 5. One cell's values scatter about the glass's.", "atoms_in_the_cell": {"C": 73, "H": 12, "Si": 24}, "structure": {"method": "A learned potential's quench, last relaxed in r²SCAN+rVV10 by our DFT code.", "cubic_cell_side_angstrom": 10.703, "positions_angstrom": {"C": [[9.37, 8.69, 7.96], [4.39, 10.3, 3.78], [5.12, 7.22, 5.17], [0.01, 5.0, 3.97], [6.47, 10.4, 6.77], [9.87, 2.33, 7.64], [7.04, 7.96, 7.61], [9.82, 8.31, 6.61], [3.49, 4.48, 3.31], [1.4, 0.77, 3.74], [9.35, 2.22, 6.29], [3.65, 2.63, 1.1], [7.3, 2.77, 1.14], [7.95, 0.98, 4.5], [5.31, 6.39, 8.25], [4.19, 8.33, 5.14], [1.45, 1.01, 5.04], [8.05, 8.3, 8.45], [10.44, 4.39, 5.22], [2.83, 4.37, 4.66], [6.25, 7.35, 4.49], [6.03, 10.26, 5.44], [10.44, 2.92, 10.41], [8.33, 1.2, 6.01], [7.87, 7.18, 2.61], [2.62, 9.65, 9.68], [7.94, 0.94, 8.44], [4.25, 7.46, 0.77], [6.56, 0.31, 4.34], [4.76, 9.62, 4.98], [4.06, 5.63, 8.65], [9.83, 8.69, 2.75], [7.6, 0.57, 7.05], [1.69, 0.74, 6.25], [0.62, 4.76, 6.4], [8.02, 4.0, 1.47], [7.36, 7.68, 3.85], [7.31, 0.61, 9.62], [6.4, 5.35, 8.12], [9.02, 8.35, 5.59], [5.3, 6.84, 0.98], [2.61, 3.39, 6.94], [10.07, 4.6, 2.68], [4.5, 4.3, 8.8], [4.9, 3.34, 1.59], [9.11, 1.79, 8.67], [4.71, 3.79, 3.02], [9.04, 9.54, 3.61], [1.07, 5.88, 7.07], [8.71, 3.91, 2.65], [5.57, 3.51, 3.97], [0.63, 3.32, 9.39], [5.88, 4.16, 8.51], [2.09, 9.58, 1.63], [5.65, 7.71, 8.02], [3.39, 4.02, 5.93], [1.23, 3.55, 7.0], [8.33, 8.6, 4.52], [9.03, 0.22, 3.68], [9.6, 3.2, 5.29], [1.98, 0.18, 7.4], [8.29, 5.17, 0.59], [0.34, 3.01, 8.03], [3.69, 1.28, 0.95], [6.03, 2.42, 1.36], [9.23, 7.47, 2.33], [2.62, 5.02, 2.37], [10.28, 9.27, 8.8], [9.41, 2.1, 10.01], [5.56, 0.26, 3.28], [7.79, 5.38, 7.56], [1.94, 3.94, 9.68], [6.51, 3.24, 4.82]], "H": [[1.14, 1.05, 0.03], [7.22, 7.92, 6.54], [4.44, 4.2, 6.15], [7.86, 5.85, 6.58], [6.42, 3.22, 8.53], [1.99, 3.69, 4.5], [8.11, 4.34, 7.44], [4.87, 6.29, 5.67], [8.28, 4.95, 10.22], [5.02, 4.27, 1.01], [6.28, 2.48, 5.57], [8.52, 5.89, 8.19]], "Si": [[8.21, 1.31, 0.4], [0.89, 6.88, 10.53], [7.11, 6.61, 1.02], [1.33, 9.44, 8.32], [2.32, 0.21, 0.36], [5.36, 9.59, 8.13], [10.51, 0.98, 2.71], [6.2, 10.04, 10.3], [7.78, 8.35, 10.32], [3.25, 2.93, 8.68], [2.12, 5.65, 8.76], [5.41, 0.69, 1.46], [9.92, 5.98, 1.34], [0.96, 7.72, 6.64], [0.2, 3.11, 1.57], [3.47, 0.21, 8.46], [2.59, 10.05, 3.31], [2.31, 8.07, 4.68], [2.68, 8.33, 0.37], [0.24, 9.7, 1.66], [1.71, 5.84, 3.79], [8.21, 2.93, 4.12], [2.28, 3.88, 0.91], [10.03, 8.78, 10.52]]}}, "density": {"method": "It's an input.", "g_per_cm3": 2.12}, "pressure": {"method": "The static pressure at that density, in r²SCAN+rVV10 by our DFT code.", "known_error": "It was within 1.5 GPa of VASP's in 19 films. It depends on the quench, and isn't a prediction of a deposited film's stress.", "gpa": -0.7}, "thermal_conductivity": {"method": "Calculated by the harmonic theory of Allen and Feldman, in r²SCAN+rVV10 without spin, by our plane-wave PAW DFT code. That relaxed the cell's atoms again at its volume, to 0.003 eV/Å, and found its force constants by perturbation theory, at 500 eV and the k-point (¼, ¼, ¼). They were interpolated to 4×4×4 wavevectors. The long-ranged forces of the Born charges are left out in this cell, where the filled and empty levels at that k-point, which may be a defect's, lie within 0.5 eV, and the levels there are smeared by 0.05 eV. A mode's diffusivity sums its couplings to the others by the heat flux, and we gave that sum's delta function a Gaussian's standard deviation of 1.9 meV, which is four spacings of the lower half of the modes. The modes have Bose–Einstein statistics, and the structure is frozen at every temperature. Anharmonicity, the long free paths of sound waves, any electrons' heat and a film's interfaces are left out.", "known_error": "It failed its check, and can read far too low. For 17 films of silicon nitride, silicon and carbon at room temperature, it gave a median 0.7 of the measured value, and 0.4 to 1.0 for eight in ten. It told them apart no better than one constant does. Hydrogenated silicon came out at a third of the measured value, and a bulk diamond-like carbon at under a tenth. Three carbon films read 0.8 to 1.5 at room temperature, and 0.4 to 0.9 at 100 K.", "cautions": ["Some of these results are doubtful; see the notes after them."], "at_300_k_w_per_m_k": 0.879, "along_x_y_and_z_at_300_k_w_per_m_k": [1.02, 0.648, 0.971], "by_temperature_w_per_m_k": {"100 K": 0.391, "150 K": 0.585, "200 K": 0.721, "250 K": 0.814, "300 K": 0.879, "400 K": 0.96, "500 K": 1.01, "600 K": 1.03}, "notes_on_the_results": {"cautions": ["In this cell, halving or doubling the Gaussian changes the value at 100 K by 13%."]}}, "notes_on_the_results": {"remarks": ["1 of the 6 melts ended with crystallites or stacked layers, and is left out."]}, "run_times": ["r²SCAN+rVV10 relaxation, perturbation theory and Allen–Feldman sums in our DFT code (109 atoms): 341 s on 16 vCPUs (AMD EPYC)."]}